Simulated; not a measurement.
{"formula": "CaZr4O9", "space_group": "C2/m", "property": "electric field gradients and quadrupole couplings", "method": {"name": "r²SCAN", "program": "dft", "known_error": "In our tests on 74 crystals, 83 quadrupole couplings of various elements lay typically 10% from the measured ones, and within 25% four times in five, though small ones can be far off."}, "notes": ["The gradients are for atoms at rest. Vzz is the tensor's principal value of largest size. A coupling is the size of eQVzz/h, for the isotope's tabulated quadrupole moment Q (Stone, IAEA, INDC(NDS)-0833, 2021). A site's number counts its element's sites in the structure's order.", "The remaining notes are on the crystal's structure and ground state.", "The gap in r²SCAN is typically 20 to 30% too narrow, by our tests."], "caution": "Some of these results are doubtful; see the notes after them.", "structure": {"cell": {"a": 32.681, "b": 3.473, "c": 6.134, "beta": 92.28}, "sites": [["Ca", "2a", 0, 0, 0], ["Ca", "2d", 0, 0.5, 0.5], ["Zr", "4i", 0.0873, 0, 0.6688], ["Zr", "4i", 0.1919, 0, 0.3962], ["Zr", "4i", 0.2934, 0, 0.1161], ["Zr", "4i", 0.3951, 0, 0.8257], ["O", "4i", 0.0263, 0, 0.6928], ["O", "4i", 0.0727, 0, 0.0606], ["O", "4i", 0.1286, 0, 0.3949], ["O", "4i", 0.182, 0, 0.7578], ["O", "4i", 0.2301, 0, 0.1196], ["O", "4i", 0.2842, 0, 0.4764], ["O", "4i", 0.3314, 0, 0.8397], ["O", "4i", 0.39, 0, 0.1828], ["O", "4i", 0.4318, 0, 0.5612]], "relaxed_in": "r²SCAN", "starting_structure": "a calculated one from the Alexandria database"}, "values": {"sites": {"Ca1": {"Vzz_1e21_V_per_m2": -15.2, "asymmetry": 0.94, "isotope": "43Ca", "quadrupole_coupling_size_MHz": 15.0, "highest_NQR_line_MHz": 2.92}, "Ca2": {"Vzz_1e21_V_per_m2": 7.04, "asymmetry": 0.06, "isotope": "43Ca", "quadrupole_coupling_size_MHz": 6.95, "highest_NQR_line_MHz": 1.49}, "Zr1": {"Vzz_1e21_V_per_m2": 6.8, "asymmetry": 0.76, "isotope": "91Zr", "quadrupole_coupling_size_MHz": 28.9, "highest_NQR_line_MHz": 7.96}, "Zr2": {"Vzz_1e21_V_per_m2": 5.19, "asymmetry": 0.7, "isotope": "91Zr", "quadrupole_coupling_size_MHz": 22.1, "highest_NQR_line_MHz": 6.14}, "Zr3": {"Vzz_1e21_V_per_m2": 5.27, "asymmetry": 0.34, "isotope": "91Zr", "quadrupole_coupling_size_MHz": 22.4, "highest_NQR_line_MHz": 6.58}, "Zr4": {"Vzz_1e21_V_per_m2": -8.58, "asymmetry": 0.14, "isotope": "91Zr", "quadrupole_coupling_size_MHz": 36.5, "highest_NQR_line_MHz": 10.9}, "O1": {"Vzz_1e21_V_per_m2": -3.61, "asymmetry": 0.14, "Vzz_axis": "at 84° to its shortest bond (to Zr)", "isotope": "17O", "quadrupole_coupling_size_MHz": 2.23, "highest_NQR_line_MHz": 0.668}, "O2": {"Vzz_1e21_V_per_m2": -2.33, "asymmetry": 0.01, "Vzz_axis": "along c", "isotope": "17O", "quadrupole_coupling_size_MHz": 1.44, "highest_NQR_line_MHz": 0.432}, "O3": {"Vzz_1e21_V_per_m2": -0.48, "asymmetry": 0.51, "Vzz_axis": "at 48° to its shortest bond (to Zr)", "isotope": "17O", "quadrupole_coupling_size_MHz": 0.297, "highest_NQR_line_MHz": 0.085}, "O4": {"Vzz_1e21_V_per_m2": -0.42, "asymmetry": 0.69, "Vzz_axis": "along b", "isotope": "17O", "quadrupole_coupling_size_MHz": 0.257, "highest_NQR_line_MHz": 0.072}, "O5": {"Vzz_1e21_V_per_m2": -0.71, "asymmetry": 0.38, "Vzz_axis": "at 58° to its shortest bond (to Zr)", "isotope": "17O", "quadrupole_coupling_size_MHz": 0.442, "highest_NQR_line_MHz": 0.129}, "O6": {"Vzz_1e21_V_per_m2": -0.48, "asymmetry": 0.12, "Vzz_axis": "along b", "isotope": "17O", "quadrupole_coupling_size_MHz": 0.295, "highest_NQR_line_MHz": 0.088}, "O7": {"Vzz_1e21_V_per_m2": -0.91, "asymmetry": 0.2, "Vzz_axis": "at 50° to its shortest bond (to Zr)", "isotope": "17O", "quadrupole_coupling_size_MHz": 0.566, "highest_NQR_line_MHz": 0.168}, "O8": {"Vzz_1e21_V_per_m2": 0.39, "asymmetry": 0.04, "Vzz_axis": "at 59° to its shortest bond (to Zr)", "isotope": "17O", "quadrupole_coupling_size_MHz": 0.244, "highest_NQR_line_MHz": 0.073}, "O9": {"Vzz_1e21_V_per_m2": -2.46, "asymmetry": 0.25, "Vzz_axis": "towards a neighbouring Ca", "isotope": "17O", "quadrupole_coupling_size_MHz": 1.52, "highest_NQR_line_MHz": 0.451}}}, "ground_state": {"method": "r²SCAN", "program": "dft", "energy_above_hull_meV_per_atom": 102, "magnetic_order": "none"}, "notes_on_the_results": {"notes": ["By Löwdin's projections, O1's p orbital along the axis of Vzz holds 1.71 electrons, and the two across it 1.64 each on average; O2's p orbital along the axis of Vzz holds 1.70 electrons, and the two across it 1.66 each on average; O9's p orbital along the axis of Vzz holds 1.70 electrons, and the two across it 1.66 each on average. These counts move charge from anions to cations, so they compare only between sites with like neighbours, and to about 0.03 electron. In our tests an imbalance of under 0.2 electron followed the gradient poorly.", "Where the asymmetry is near 1, Vzz's sign and axis say little.", "The remaining notes are on the crystal's structure and ground state.", "Another structure of this formula, one from the Materials Project in space group C2/c, lies 98 meV per atom below the crystal."]}, "run_times": {"this_property": ["r²SCAN single point with electric field gradients (28 atoms, 144 k-points): 13 s on 16 vCPUs (AMD EPYC).", "r²SCAN single point (28 atoms, 144 k-points): 20 s on 16 vCPUs (AMD EPYC).", "Together these used 8.8 vCPU-minutes."]}}